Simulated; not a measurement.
{"formula": "Mg6TiO8", "space_group": "Fm-3m", "property": "point defect", "of": {"defect": "interstitial Mg"}, "method": {"name": "r²SCAN supercell at one k-point, searched from several starting structures in PBEsol, corrected for its size, and set against HSE06's band edges", "program": "VASP 6.6.1, with our DFT code for the band edges and the permittivity, and pydefect 0.10.1 for the correction", "known_error": "This sort of defect wasn't checked systematically, but donors' levels deeper than 0.1 eV were 0.4 eV from measured ones on average, and anion vacancies' 0.6 eV; formation energies were 0.5 eV off for Schottky and Frenkel pairs, nearly all in halides, and a like calculation of neutral oxygen vacancies was 0.8 eV off."}, "notes": ["Charges from +2 to 0 were calculated, in a supercell of 90 atoms whose images lie 10.3 Å apart. There, at one mean-value k-point, away from Γ, VASP relaxed six defect structures with PBEsol, and then, with r²SCAN, the best at each charge that the defect held. A relaxation stops, often at its first step in the second functional, once it is predicted to gain under 4 meV more in the first or 8 meV in the second, and that gain is counted. One that runs out of steps may have up to 50 meV left. The size correction (after Kumagai and Oba) uses a static permittivity of 11.9.", "Only its likeliest places were calculated, so a lower one may have been missed. Only the nearest neighbours are listed, so longer bonds may be left out. In such a compound of Ti, HSE06's gap may be too wide as well as too narrow, and the levels' depths err with it. The edges' error also passes into the formation energies of charged states, and of those with a shallow or localised carrier.", "The remaining notes are on the crystal's structure and ground state.", "In a wide-gap oxide of Ti, V, Nb, Ta, Mo or W, the gap in r²SCAN is typically 0 to 15% below the measured edge of absorption, by our tests."], "caution": "Some of these results are doubtful; see the notes after them.", "structure": {"cell": {"a": 8.427}, "sites": [["Mg", "24d", 0, 0.25, 0.25], ["Ti", "4a", 0, 0, 0], ["O", "8c", 0.25, 0.25, 0.25], ["O", "24e", 0.2319, 0, 0]], "relaxed_in": "r²SCAN", "starting_structure": "a calculated one, made by putting other elements into a structure from the Materials Project or the Crystallography Open Database and relaxing it with the learned potential PET-OMat"}, "values": {"host_band_gap_eV": 5.47, "stable_charges": [2, 1, 0], "further_charges_may_be_stable": true, "transition_levels": [{"charges": "+2/+1", "above_valence_band_eV": 3.79, "below_conduction_band_eV": 1.68, "kind": "electron localised at the defect"}, {"charges": "+1/0", "above_valence_band_eV": null, "below_conduction_band_eV": null}], "formation_energy_with_fermi_level_at_valence_band_top_eV": {"+2": -8.52, "+1": -4.74, "0": null}, "formation_energy_with_fermi_level_in_mid_gap_eV": -3.05, "growth_for_these_energies": {"favours_the_defect": "most", "chemical_potentials_from_elements_at_0_K_eV": {"Mg": -1.3}, "in_equilibrium_with": ["the phases into which the crystal would decompose, in its place", "solid MgO from the Materials Project", "solid MgTiO₃ from the Materials Project", "solid TiO from the Materials Project"]}, "opposite_growth": {"chemical_potentials_from_elements_at_0_K_eV": {"Mg": -4.85}, "in_equilibrium_with": ["the phases into which the crystal would decompose, in its place", "O₂ gas at 1000 K and 1 bar", "solid MgO from the Materials Project"], "adds_to_formation_energy_eV": 3.55}, "unpaired_electrons": {"+2": 0, "+1": 1}, "capture_of_a_carrier": {"charge_before": 1, "captures": "hole", "zero_phonon_line_eV": 3.79, "relaxation_energy_eV": 0.97, "mean_phonon_energy_meV": 77, "huang_rhys_factor": 12.5, "classical_barrier_to_nonradiative_capture_eV": 2.05, "emission_peak_if_radiative_eV": 2.82, "emission_width_at_300_K_eV": 0.68}}, "ground_state": {"method": "r²SCAN", "program": "our DFT code", "energy_above_hull_meV_per_atom": 32, "magnetic_order": "none"}, "notes_on_the_results": {"notes": ["Aligned by the mean electrostatic potential, HSE06's valence-band top lies 0.80 eV below r²SCAN's, and its conduction-band bottom 0.55 eV above r²SCAN's, whose gap is 4.12 eV with the supercell's settings. Unless it is said below, a deep level stays put while those edges move, so its depth changes by that edge's shift.", "At the level (+2/+1) the electron is localised on a single Ti (one with 6 O neighbours). Its energy is taken from the orbital that it fills, in the distorted cell with that orbital empty, since r²SCAN would spread it out, and moves with the conduction-band bottom from r²SCAN to HSE06. The level (+1/0) isn't given: a further electron may well be held like the one before it, but this method can't show how deeply. It isn't known whether the defect can turn negative.", "At a charge of +2, it has 6 O at 2.13 Å. At a charge of +1 the defect has the localised electron. 87% of its orbital is on one Ti. The Ti's 6 bonds to O, of 1.91 to 2.11 Å, lengthen by between 0.02 and 0.11 Å.", "These energies put the crystal 32 meV per atom above its competing phases of other formulas, so it is taken as level with them, which narrows the chemical potentials' range or fixes them. From its element at 0 K, whatever else that would form, it costs 1.30 eV less.", "At a charge of +1 the defect can capture a hole from the valence-band top, which frees 3.79 eV. The atoms then move, by 1.0 amu^½ Å in mass-weighted distance, and give 0.97 eV to phonons, so the emission peaks at 2.82 eV. Of that relaxation, 0.39 eV is the correction for the cell's size, mostly for the ions' polarisation beyond it. The motion and its forces are only those within the cell. By the forces that set off that motion, the phonons' mean energy is 77 meV, and so the Huang–Rhys factor is 13. That makes the band 0.64 eV wide at half its height in the cold, and 0.68 eV at 300 K. The two states' parabolas cross 2.0 eV up, which is the classical barrier to capture without light. Any error in HSE06's gap passes into these energies. Stiff modes rule the phonons' mean energy, so the Huang–Rhys factor is a lower bound. The hole is taken from its band's edge, though by this method it first traps itself in this crystal, by 0.58 eV, which would lower the zero-phonon line by as much. In our tests in GaN, this method's emission peaks were 0.15 to 0.9 eV too low.", "By this method an electron also traps itself in the perfect crystal, by 0.86 eV, so no more than the rest of its depth binds it to the defect.", "These numbers aren't settled, and are only for information. With the Fermi level at the valence-band top, the formation energy came out at 0.53 eV or less at a charge of 0. A bound isn't a run's energy, but that of the next charge with a weakly bound carrier added.", "O₂ is taken as no richer than at 1000 K and 1 bar, and all else is at 0 K. With the Fermi level less than 4.74 eV above the valence-band top its energy is below zero, so it would form until it had pushed the Fermi level back."]}, "run_times": {"this_property": ["Our DFT code, r²SCAN single point (15 atoms, 4×4×4 k-mesh): 7 s on 4 vCPUs (AMD EPYC).", "Our DFT code, HSE06 single point with band energies (15 atoms, 4×4×4 k-mesh, bands at 1 k-point): 16 s on 16 vCPUs (AMD EPYC).", "Our DFT code, r²SCAN single point with band energies (15 atoms, 5×5×5 k-mesh, bands at 4 k-points): 6 s on 4 vCPUs (AMD EPYC).", "Our DFT code, r²SCAN DFPT Γ-point phonons, permittivity and Born charges with their ground state (15 atoms, 4×4×4 k-mesh, further k-points of its own for the field's response): 20 s on 16 vCPUs (AMD EPYC).", "pydefect, finite-size charge corrections, 10 runs: 2 to 4 s each on 4 vCPUs, summing to 25 s.", "Its runs, timed or not, include those on the perfect crystal, and any on an element, but not those behind its hull of competing phases."]}}